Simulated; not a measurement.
{"formula": "ScNi2", "space_group": "Fd-3m", "property": "surface energy and work function", "of": {"face": "(1 0 0)", "termination": "half a plane of Ni, with Sc at 0.86 Å beneath it as cut"}, "method": {"name": "r²SCAN on a slab", "program": "dft", "known_error": "In our r²SCAN tests, work functions were 0.2 eV too low on average and up to 0.7 (37 faces of 16 crystals), and five elements' mean surface energies within 21% of measurement; compounds' are untested."}, "notes": ["The slab has no spin, so any moment that Ni would take up at the face is left out.", "The surface stress is rough: in our test on one face of a metal, it went from 0.8 to 1.9 N/m with the mesh and the thickness.", "The cut leaves half of one plane on each side, and a face that ends in a whole plane can have very different values.", "The cut breaks 42.6 Sc–Ni (2.84 Å), 17.1 Ni–Ni (2.42 Å) and 8.5 Sc–Sc (2.97 Å) bonds per nm², for the two new faces together.", "The slab is bare and stoichiometric. A learned potential (PET-OMat) chose its cut and starting positions, from which r²SCAN relaxed it. A reconstruction may have been missed, and no other thickness was tried."], "values": {"surface_energy_J_per_m2": 2.12, "work_function_eV": 3.81, "tensile_surface_stress_averaged_over_directions_N_per_m": 2.0, "outer_atoms_move_out_from_slab_middle_A": {"Ni": -0.21}}, "structure": {"origin_choice": 2, "cell": {"a": 6.848}, "sites": [["Sc", "8a", 0.125, 0.125, 0.125], ["Ni", "16d", 0.5, 0.5, 0.5]], "relaxed_in": "r²SCAN", "starting_structure": "a measured one from the Crystallography Open Database", "slab": {"atoms": 60, "thickness_A": 17.1, "surface_cell": {"a": 4.84, "b": 9.68, "gamma": 90.0}}}, "ground_state": {"method": "r²SCAN", "program": "dft", "energy_above_hull_meV_per_atom": 0, "magnetic_order": "none"}, "notes_on_the_results": {"notes": ["Another cut of this face gives 2.15 J/m², as the mean of its two sides.", "Another cut of this face gives 2.04 J/m²."]}, "run_times": {"this_property": ["The learned potential PET-OMat, first guess at the structure, which DFT may not use (6 atoms): 8 s on 4 vCPUs (Intel Xeon).", "The learned potential PET-OMat, screening and relaxations of candidate slabs, 3 runs (at most 112 atoms): from 33 s (1 face) to 2.0 min (7 faces) on 16 vCPUs (AMD EPYC), summing to 3.6 min.", "r²SCAN relaxation in a fixed cell, 8 runs (cell with vacuum): from 26 s (24 atoms, 64 k-points, 4 steps) to 2.5 min (48 atoms, 40 k-points, 4 steps) on 16 vCPUs (AMD EPYC), summing to 9.8 min.", "r²SCAN single point, 11 runs: from 23 s (12 atoms, 1,216 k-points) to 2.5 min (60 atoms, 72 k-points, cell with vacuum) on 16 vCPUs (AMD EPYC), summing to 14 min.", "r²SCAN single point, 3 runs (6 atoms): from 45 s (2,448 k-points) to 92 s (2,592 k-points) on 4 vCPUs (AMD EPYC), summing to 3.0 min.", "Together these used 7.6 vCPU-hours.", "These runs were for 8 cuts of its faces together."]}}